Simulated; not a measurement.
{"formula": "RbCr5S8", "space_group": "C2/m", "property": "electric field gradients and quadrupole couplings", "method": {"name": "r²SCAN", "program": "dft", "known_error": "In our tests on 74 crystals, none a known magnet or with a U, 83 quadrupole couplings lay typically 10% from the measured ones, but small ones can be far off, and in four salts with nearly degenerate d orbitals Fe's Mössbauer splittings were mostly 1.6 to 3 times too large."}, "notes": ["The gradients are for atoms at rest. Vzz is the tensor's principal value of largest size. A coupling is the size of eQVzz/h, for the isotope's tabulated quadrupole moment Q (Stone, IAEA, INDC(NDS)-0833, 2021). A site's number counts its element's sites in the structure's order.", "The gradients are those of the magnetic state, whose order, uneven filling of the orbitals or slight distortion can give a site a gradient or an asymmetry that the structure's symmetry forbids. Where it makes a site's atoms differ, the largest is given. An NQR line leaves out the hyperfine field of that order, which would split it.", "The remaining notes are on the crystal's structure and ground state.", "r²SCAN can choose the wrong magnetic order, or give one to a crystal that really has none."], "caution": "Some of these results are doubtful; see the notes after them.", "structure": {"cell": {"a": 18.008, "b": 3.501, "c": 8.736, "beta": 105.38}, "sites": [["Rb", "2a", 0, 0, 0], ["Cr", "2d", 0, 0.5, 0.5], ["Cr", "4i", 0.1607, 0, 0.481], ["Cr", "4i", 0.2051, 0, 0.8331], ["S", "4i", 0.0761, 0, 0.6496], ["S", "4i", 0.2605, 0, 0.3414], ["S", "4i", 0.3281, 0, 0.015], ["S", "4i", 0.4126, 0, 0.6665]], "relaxed_in": "r²SCAN", "starting_structure": "a measured one from the Crystallography Open Database"}, "values": {"sites": {"Rb": {"Vzz_1e21_V_per_m2": 5.54, "asymmetry": 0.63, "Vzz_axis": "along b (towards a neighbouring Rb)", "isotope": "87Rb", "quadrupole_coupling_size_MHz": 17.9, "highest_NQR_line_MHz": 9.51}, "Cr1": {"Vzz_1e21_V_per_m2": -1.79, "asymmetry": 0.35, "isotope": "53Cr", "quadrupole_coupling_size_MHz": 6.51, "highest_NQR_line_MHz": 3.32}, "Cr2": {"Vzz_1e21_V_per_m2": -0.57, "asymmetry": 0.26, "isotope": "53Cr", "quadrupole_coupling_size_MHz": 2.07, "highest_NQR_line_MHz": 1.05}, "Cr3": {"Vzz_1e21_V_per_m2": -1.39, "asymmetry": 0.33, "isotope": "53Cr", "quadrupole_coupling_size_MHz": 5.03, "highest_NQR_line_MHz": 2.56}, "S1": {"Vzz_1e21_V_per_m2": 2.62, "asymmetry": 0.32, "isotope": "33S", "quadrupole_coupling_size_MHz": 4.4, "highest_NQR_line_MHz": 2.24}, "S2": {"Vzz_1e21_V_per_m2": -2.68, "asymmetry": 0.22, "isotope": "33S", "quadrupole_coupling_size_MHz": 4.49, "highest_NQR_line_MHz": 2.27}, "S3": {"Vzz_1e21_V_per_m2": -2.79, "asymmetry": 0.57, "isotope": "33S", "quadrupole_coupling_size_MHz": 4.67, "highest_NQR_line_MHz": 2.46}, "S4": {"Vzz_1e21_V_per_m2": -3.11, "asymmetry": 0.92, "isotope": "33S", "quadrupole_coupling_size_MHz": 5.22, "highest_NQR_line_MHz": 2.95}}}, "ground_state": {"method": "r²SCAN", "program": "dft", "energy_above_hull_meV_per_atom": 0, "magnetic_order": "antiferromagnetic"}, "notes_on_the_results": {"notes": ["Where the asymmetry is near 1, Vzz's sign and axis say little.", "The remaining notes are on the crystal's structure and ground state.", "Without a U, the gap in r²SCAN of a compound with moments on an open d shell can be several times too narrow."]}, "run_times": {"this_property": ["r²SCAN single point with electric field gradients (28 atoms, 96 k-points, spin-polarised): 52 s on 16 vCPUs (AMD EPYC)."]}}